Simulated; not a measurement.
{"formula": "LaY", "space_group": "R-3m", "property": "relaxed structure and formation energy", "method": {"name": "r²SCAN", "program": "dft", "known_error": "On alloys and other crystals with few anions or none in our tests, it missed measured formation enthalpies by 0.05 eV per atom and volumes by 1.5% on average. Its competing phases and elements may have used any of our builds. Put on one zero, their energies agreed within 0.13 meV per atom in nine of ten, but about one magnetic run in fifty ended in another state."}, "notes": ["A learned potential took the relaxation's first steps, and DFT finished it. No distortion of lower symmetry was looked for, except any that an order of spins or orbitals brings, so the crystal may be unstable against one.", "The hull is built from a list of measured and predicted phases of these elements, in the same method. Most of those were relaxed by a learned potential and then loosely by DFT, which in a few left the potential's cell as it was.", "In our tests the cohesive energies of 22 transition metals missed by 0.4 eV per atom on average, and a compound carries its elements' errors in proportion.", "The states at the Fermi level are averaged over about 0.1 eV.", "The formation energy is relative to double hcp La and hcp Y (ferromagnetic in r²SCAN, unlike the real metal; the moments lower that metal by about 40 meV per Y atom)."], "values": {"formation_energy_eV_per_atom": 0.033, "energy_above_hull_meV_per_atom": 33, "cohesive_energy_eV_per_atom": 3.99, "band_gap_eV": 0.0, "states_at_fermi_level_per_eV_per_atom": 1.07, "unenhanced_sommerfeld_coefficient_mJ_per_K2_per_mol_of_atoms": 2.53, "density_g_per_cm3": 5.43, "volume_Å3_per_atom": 34.84, "magnetic_order": "none", "dimensions_of_bonding": 3, "is_polar": false, "nearest_neighbours_Å": {"La–Y": 3.64}, "neighbours": {"La": "6 Y at 3.64 Å and 6 La at 3.70 Å [cuboctahedron]", "Y": "6 La at 3.64 Å and 6 Y at 3.70 Å [cuboctahedron]"}, "lowest_mixture_of_other_formulas": [{"formula": "La", "share_of_atoms": 0.5}, {"formula": "Y", "share_of_atoms": 0.5}], "energy_above_that_mixture_meV_per_atom": 33}, "measured": ["Measured on LaY (phase not stated): band gap 0 eV (a metal, no gap)."], "structure": {"cell": {"a": 3.695, "c": 17.68}, "sites": [["La", "3a", 0, 0, 0], ["Y", "3b", 0, 0, 0.5]], "relaxed_in": "r²SCAN", "before_relaxation": {"source": "a calculated one from the Alexandria database", "space_group": "R-3m", "cell": {"a": 3.675, "c": 17.599}, "sites": [["La", "3a", 0, 0, 0], ["Y", "3b", 0, 0, 0.5]]}}, "notes_on_the_results": {"notes": ["Another structure of this formula, one from the Materials Project in space group R3m, lies 31 meV per atom below the crystal. That structure has a formation energy of 0.002 eV per atom and 35.7 Å³ per atom, and is listed with 6 atoms in its primitive cell. On its own mesh of k-points, that structure's gap is zero in r²SCAN.", "No lower state came from starting with parallel or opposed spins. The first, coarse run had moments, which died in the relaxation."]}, "run_times": {"relaxation_and_ground_state": ["The learned potential PET-MAD, first guess at the structure, which DFT may not use (2 atoms): 12 s on 4 vCPUs (AMD EPYC).", "r²SCAN single point, 13 runs: from 5 s (2 atoms, 864 k-points, light settings) to 22 s (4 atoms, 432 k-points, spin-polarised, light settings) on 4 vCPUs (AMD EPYC), summing to 2.7 min.", "r²SCAN relaxation, 3 runs (2 atoms): from 18 s (2,916 k-points, 4 steps) to 21 s (1,372 k-points, spin-polarised, 5 steps) on 4 vCPUs (AMD EPYC), summing to 58 s.", "r²SCAN single point with band energies (2 atoms, 784 k-points, bands at 300 k-points): 10 s on 4 vCPUs (AMD EPYC).", "Together these used 16 vCPU-minutes."]}}